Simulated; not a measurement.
{"formula": "La2IrSn8", "space_group": "P4/mmm", "property": "relaxed structure and formation energy", "method": {"name": "r²SCAN", "program": "dft", "known_error": "On alloys and other crystals with few anions or none in our tests, it missed measured formation enthalpies by 0.05 eV per atom and volumes by 1.5% on average. Its competing phases and elements may have used any of our builds. Put on one zero, their energies agreed within 0.13 meV per atom in nine of ten, but about one magnetic run in fifty ended in another state."}, "notes": ["A learned potential took the relaxation's first steps, and DFT finished it. No distortion of lower symmetry was looked for, except any that an order of spins or orbitals brings, so the crystal may be unstable against one.", "The values with spin–orbit coupling rest on a further run, with no atom moved. All the others leave it out.", "The hull is built from a list of measured and predicted phases of these elements, in the same method. Most of those were relaxed by a learned potential and then loosely by DFT, which in a few left the potential's cell as it was.", "In our tests the cohesive energies of 22 transition metals missed by 0.4 eV per atom on average, and a compound carries its elements' errors in proportion.", "The states at the Fermi level are averaged over about 0.1 eV.", "A label such as Sn1 counts that element's sites, in the structure's order.", "The formation energy is relative to double hcp La, fcc Ir and grey Sn.", "Our list of phases has no other structure of this formula, so none was compared.", "r²SCAN puts grey tin, the reference for Sn, about 0.1 eV per atom too far below white tin, the metal (against the real difference in Mehl et al., arXiv:2010.07168). So a metal's formation energy can be about 0.1 eV too high for each Sn atom, as our fit to measured intermetallics also finds, with a wide scatter. That changes its energy above the hull only where elemental Sn is a competing phase."], "structure": {"cell": {"a": 4.763, "c": 12.507}, "sites": [["La", "2g", 0, 0, 0.3125], ["Ir", "1a", 0, 0, 0], ["Sn", "2e", 0, 0.5, 0.5], ["Sn", "2h", 0.5, 0.5, 0.3008], ["Sn", "4i", 0, 0.5, 0.1196]], "relaxed_in": "r²SCAN", "before_relaxation": {"source": "a calculated one from the Alexandria database", "space_group": "P4/mmm", "cell": {"a": 4.781, "c": 12.559}, "sites": [["La", "2g", 0, 0, 0.3107], ["Ir", "1a", 0, 0, 0], ["Sn", "2e", 0, 0.5, 0.5], ["Sn", "2h", 0.5, 0.5, 0.3066], ["Sn", "4i", 0, 0.5, 0.1207]]}}, "values": {"formation_energy_eV_per_atom": -0.452, "energy_above_hull_meV_per_atom": 59, "cohesive_energy_eV_per_atom": 4.19, "band_gap_eV": 0.0, "states_at_fermi_level_per_eV_per_atom": 0.3, "unenhanced_sommerfeld_coefficient_mJ_per_K2_per_mol_of_atoms": 0.7, "density_g_per_cm3": 8.31, "volume_Å3_per_atom": 25.8, "magnetic_order": "none", "formation_energy_with_spin_orbit_eV_per_atom": -0.448, "band_gap_with_spin_orbit_eV": 0.0, "states_at_fermi_level_with_spin_orbit_per_eV_per_atom": 0.31, "dimensions_of_bonding": 3, "is_polar": false, "nearest_neighbours_Å": {"Ir–Sn": 2.81, "Sn–Sn": 2.99, "La–Sn": 3.34}, "neighbours": {"La": "12 Sn (4 at 3.34, 4 at 3.37 and 4 at 3.39 Å) [cuboctahedron]", "Ir": "8 Sn at 2.81 Å [cube]", "Sn1": "4 La at 3.34 Å and 8 Sn (4 at 3.37 and 4 at 3.45 Å) [cuboctahedron]", "Sn2": "8 Sn (4 at 3.29 and 4 at 3.45 Å) and 4 La at 3.37 Å", "Sn3": "2 Ir at 2.81 Å, 7 Sn (1 at 2.99, 2 at 3.29 and 4 at 3.37 Å) and 2 La at 3.39 Å"}, "shortest_distances_of_other_pairs_Å": {"La–Ir": 3.91}, "lowest_mixture_of_other_formulas": [{"formula": "La3Ir4Sn13", "space_group": "Pm-3n", "share_of_atoms": 0.455, "formation_energy_eV_per_atom": -0.564, "structure_is_from": "the Materials Project"}, {"formula": "La2Sn5", "space_group": "Cmmm", "share_of_atoms": 0.398, "formation_energy_eV_per_atom": -0.641, "structure_is_from": "the Materials Project"}, {"formula": "Sn", "share_of_atoms": 0.148}], "energy_above_that_mixture_meV_per_atom": 59}, "notes_on_the_results": {"notes": ["No moments survive from a start with parallel spins."]}, "run_times": {"relaxation_and_ground_state": ["The learned potential PET-MAD, first guess at the structure, which DFT may not use (11 atoms): 20 s on 4 vCPUs (AMD EPYC).", "r²SCAN single point, 4 runs (11 atoms): from 9 s (128 k-points, light settings) to 23 s (324 k-points) on 4 vCPUs (AMD EPYC), summing to 66 s.", "r²SCAN relaxation, 2 runs (11 atoms): 11 s (128 k-points, 5 steps) and 14 s (324 k-points, 4 steps) on 16 vCPUs (AMD EPYC).", "r²SCAN single point with band energies (11 atoms, 192 k-points, bands at 102 k-points): 13 s on 16 vCPUs (AMD EPYC).", "r²SCAN single point with density of states (11 atoms, 72 k-points, 576-point k-mesh for the density of states): 23 s on 4 vCPUs (AMD EPYC).", "r²SCAN+SOC single point with density of states (11 atoms, 72 k-points, 576-point k-mesh for the density of states): 27 s on 16 vCPUs (AMD EPYC).", "Together these used 25 vCPU-minutes."]}}